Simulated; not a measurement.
{"formula": "Sn2GeTe3", "space_group": "Immm", "property": "phonon spectrum", "method": {"name": "harmonic phonons by finite displacements in r²SCAN+rVV10", "program": "Our DFT code for the forces and phonopy 4.13 for the dynamical matrices, with our own scripts for the force constants, their interpolation and the sums", "known_error": "In our tests of r²SCAN, 11 of 136 crystals with a measured structure had an imaginary mode, and in 7 crystals whose lowest mode was at 20i to 73i cm⁻¹, VASP's lay within 9 cm⁻¹ of it. Those tests had phonopy's usual interpolation, and not this one, which hasn't been tested against measurement. It's least sure for the softest sound waves, which it can make too stiff or too soft, above all in layers, chains or molecules."}, "notes": ["The force constants are from frozen waves at 5 distinct wavevectors, on a superlattice that is at least 8 Å across.", "The electrons are smeared by 0.15 eV, which weakens any anomaly that comes from the Fermi surface.", "The zone's boundary is listed only where a wave doubles the cell.", "In a metal an imaginary mode can depend on the functional: in our test on a compound without moments, one of about 70i cm⁻¹ in r²SCAN was a real 75 in PBEsol.", "The k-points can move a metal's low modes far: in our tests a denser mesh raised one by half in one metal, and made a large imaginary one real in another.", "A negative frequency is an imaginary one.", "Wavevectors q are in the reciprocal axes of the conventional cell.", "The values leave out spin–orbit coupling."], "caution": "Some of these results are doubtful; see the notes after them.", "values": {"has_imaginary_modes": true, "most_imaginary_frequency_cm-1": -85, "most_imaginary_at": "Γ", "highest_frequency_cm-1": 147, "optical_frequencies_at_gamma_cm-1": [-85, -67, -57, 47, 53, 68, 68, 77, 87, 88, 92, 96, 100, 114, 124], "frequencies_at_zone_boundary_cm-1": {"q = (0, 0, 1)": [-65, -16, 24, 34, 35, 51, 53, 62, 63, 63, 82, 83, 83, 88, 99, 108, 128, 144], "q = (1/2, 0, 1/2)": [-63, 10, 39, 39, 44, 54, 56, 67, 68, 77, 82, 83, 85, 93, 99, 107, 112, 126], "q = (0, 1/2, 1/2)": [44, 46, 48, 52, 67, 70, 83, 83, 85, 85, 87, 106, 107, 109, 114, 125, 128, 140], "q = (1/2, 1/2, 0)": [53, 57, 59, 60, 74, 75, 80, 83, 83, 86, 96, 106, 108, 109, 110, 111, 117, 137]}, "dispersion_cm-1": {"(ζ, 0, 0)": {"ζ = 0": [-85, -67, -57, 0, 0, 0, 47, 53, 68, 68, 77, 87, 88, 92, 96, 100, 114, 124], "ζ = 1/4*": [-69, 30, 46, 51, 53, 62, 63, 68, 72, 75, 80, 80, 81, 86, 87, 91, 104, 105], "ζ = 1/2*": [-63, 39, 40, 44, 47, 54, 59, 67, 71, 80, 81, 83, 85, 89, 93, 104, 108, 127], "ζ = 3/4*": [-61, 37, 43, 54, 57, 59, 63, 73, 76, 83, 83, 85, 89, 89, 90, 101, 108, 115], "ζ = 1": [-65, -16, 24, 34, 35, 51, 53, 62, 63, 63, 82, 83, 83, 88, 99, 108, 128, 144]}, "(0, ζ, 0)": {"ζ = 0": [-85, -67, -57, 0, 0, 0, 47, 53, 68, 68, 77, 87, 88, 92, 96, 100, 114, 124], "ζ = 1/4*": [-37, -22, 22, 23, 43, 62, 69, 70, 70, 71, 88, 94, 94, 96, 102, 103, 123, 134], "ζ = 1/2*": [33, 40, 55, 68, 69, 70, 75, 83, 88, 93, 96, 96, 100, 104, 112, 112, 136, 147], "ζ = 3/4*": [29, 30, 42, 55, 63, 64, 65, 66, 76, 82, 87, 91, 97, 98, 101, 107, 131, 145], "ζ = 1": [-65, -16, 24, 34, 35, 51, 53, 62, 63, 63, 82, 83, 83, 88, 99, 108, 128, 144]}, "(0, 0, ζ)": {"ζ = 0": [-85, -67, -57, 0, 0, 0, 47, 53, 68, 68, 77, 87, 88, 92, 96, 100, 114, 124], "ζ = 1/4*": [-82, -56, -27, 11, 19, 22, 46, 52, 56, 72, 77, 77, 87, 88, 103, 106, 110, 125], "ζ = 1/2*": [-75, -22, 20, 37, 42, 43, 51, 52, 55, 74, 78, 79, 80, 88, 91, 107, 112, 134], "ζ = 3/4*": [-68, 6, 28, 37, 40, 44, 53, 59, 62, 70, 72, 81, 87, 88, 100, 110, 114, 143], "ζ = 1": [-65, -16, 24, 34, 35, 51, 53, 62, 63, 63, 82, 83, 83, 88, 99, 108, 128, 144]}}, "density_of_states": {"bin_width_cm-1": 10, "percent_of_modes": [0, 0, 1, 2, 6, 11, 12, 12, 15, 12, 14, 6, 3, 2, 0], "percent_imaginary": 3.0}, "mean_frequency_cm-1": null, "zero_point_energy_meV_per_atom": null, "vibrational_entropy_J_per_K_mol_atoms": null, "isochoric_heat_capacity_J_per_K_mol_atoms": null}, "structure": {"cell": {"a": 4.378, "b": 6.218, "c": 13.176}, "sites": [["Sn", "4i", 0, 0, 0.3311], ["Ge", "2a", 0, 0, 0], ["Te", "2d", 0.5, 0, 0.5], ["Te", "4j", 0.5, 0, 0.1566]], "relaxed_in": "r²SCAN+rVV10", "starting_structure": "a calculated one from the Alexandria database"}, "ground_state": {"method": "r²SCAN+rVV10", "program": "our DFT code", "energy_above_hull_meV_per_atom": 29, "magnetic_order": "none"}, "notes_on_the_results": {"notes": ["For the interpolation, each force constant is shared among its pair's periodic images, with weights that fall as the seventh power of their distance, and the shares are then adjusted to meet Born and Huang's conditions of rotational invariance and zero stress. That leaves the modes at the superlattice's own wavevectors as they were calculated.", "The imaginary modes weren't calculated again with more k-points, although too few can make one where the bands are steep.", "There are imaginary modes at 3 of the 5 wavevectors that were calculated. The lowest calculated mode is 85i cm⁻¹ at Γ. It has 60% of its kinetic energy on Ge and 35% on Te, and moves the atoms mostly along b. Ge moves furthest. So the crystal, as calculated, would distort at 0 K, unless zero-point motion prevents it. Heat can make such a structure stable, which harmonic phonons can't show.", "The sums over the modes don't count as values, since they need every mode to be real. With every imaginary mode, which is 3.0% of all, taken as a real one of the same size, the sums over the zone give a mean frequency of 80 cm⁻¹, a zero-point energy of 14.9 meV per atom, and at 298 K an entropy of 50.2 and a heat capacity of 24.6 J/(K·mol of atoms).", "It's calculated as a metal, without LO–TO splitting, so if the real crystal has a gap, the top of each band of modes may be too low.", "The dispersion's lines are in the reciprocal axes of the conventional cell, and run from Γ up to the wave that doubles the primitive cell. A point with * is interpolated, which is least sure for the lowest branches, and can make a real mode imaginary, or an imaginary one real. On a superlattice under 10 Å across, a low mode with * can be off by half or more, as one was in our test of HfVGe.", "The remaining notes are on the crystal's structure and ground state.", "Another structure of this formula, one from the Materials Project in space group P-3m1, lies 8 meV per atom below the crystal.", "The ground state's bands, in r²SCAN+rVV10, touch or overlap only slightly, and that functional can close a real gap."]}, "run_times": {"this_property": ["Our DFT code, r²SCAN+rVV10 single point (6 atoms, 512 k-points): 33 s on 4 vCPUs (Intel Xeon).", "Our DFT code, r²SCAN+rVV10 single point, 31 runs: from 13 s (6 atoms, 512 k-points) to 71 s (12 atoms, 256 k-points) on 16 vCPUs, summing to 23 min.", "phonopy, phonon spectrum and thermal properties from given force constants (6 atoms): 2 s on 4 vCPUs (AMD EPYC).", "phonopy, phonon spectrum and thermal properties from given force constants (6 atoms): 1 s on 1 vCPU (Intel Xeon).", "phonopy, phonon density of states from given force constants (6 atoms): 1 s on 1 vCPU (Intel Xeon).", "phonopy, phonon dispersion from given force constants (6 atoms): 1 s on 1 vCPU (Intel Xeon).", "Together these used 6.1 vCPU-hours."]}}